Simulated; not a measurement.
{"formula": "CuCoF4", "space_group": "Cmmm", "property": "orbital make-up of the electronic states", "method": {"name": "r²SCAN+U (U = 2.3 eV on Co), with Löwdin's projections of the states", "program": "our DFT code", "known_error": "In our tests on eleven compounds of Cr to Ni, VASP's U, which acts on other orbitals than our DFT code's, gave the d states 1 to 9 points more of the valence edge, in one made the lowest empty state another band's, and moved the d states' centre up by up to 0.4 eV and the anion's p down by up to 0.6 in the five where those were compared, while another choice of orbitals often changes a share by 10 to 60% of itself."}, "notes": ["Our DFT code projects the states on free atoms' orbitals, made orthogonal by Löwdin's method, and our own script averages over energy, so counts and shares are approximate.", "A shell's centre is the mean energy of the middle 80% of its filled states, over all its element's atoms, and its marks are the means around their 10% and 90% points. Its count includes its share of the bonds, so a formally empty shell has one too.", "What a shell has below the lowest energy that is counted, as in the 2s bands of N, O and F, is left out, so its count can be short.", "Energies are from the valence-band top, and states are counted down to −12 eV. A shell may have gaps between its marks, so its centre is a mean and needn't be a level. Weight in a distant band can pull a mark far out, and the centre too.", "The U lowers the filled states of the shell that it acts on and raises the empty ones, so these figures depend on its size.", "The shares of the highest filled and the lowest empty state are means over any states that are degenerate with them. Those within 0.3 eV can differ, since a flatter band nearby can outweigh that state.", "The rest of the states lies in shells that aren't named, such as most elements' outer s, or in no orbital, as between the atoms. Most metals' empty p shells aren't projected on, so their neighbours' counts and shares take in part of that weight.", "The remaining notes are on the crystal's structure and ground state.", "r²SCAN+U can choose the wrong magnetic order, or give one to a crystal that really has none."], "caution": "The crystal's structure or ground state is in some doubt; see the notes after the results.", "structure": {"cell": {"a": 6.597, "b": 6.375, "c": 3.243}, "sites": [["Cu", "2a", 0, 0, 0], ["Co", "2c", 0.5, 0, 0.5], ["F", "4h", 0.2002, 0, 0.5], ["F", "4i", 0, 0.2969, 0]], "relaxed_in": "r²SCAN+U (U = 2.3 eV on Co)", "starting_structure": "a calculated one from the Open Quantum Materials Database"}, "values": {"filled_shells": {"Cu 3d": {"electrons_per_atom": 9.1, "centre_eV": -2.4, "lower_mark_eV": -5.5, "upper_mark_eV": -0.8}, "Co 3d": {"electrons_per_atom": 7.1, "centre_eV": -2.94, "lower_mark_eV": -6.2, "upper_mark_eV": -0.9}, "F 2p": {"electrons_per_atom": 5.7, "centre_eV": -4.88, "lower_mark_eV": -6.8, "upper_mark_eV": -2.5}}, "shares_within_0.3_eV_of_the_valence_band_top_percent": {"Cu 3d": 71, "F 2p": 25, "Co 3d": 2, "the rest": 1}, "shares_within_0.3_eV_of_the_conduction_band_bottom_percent": {"Cu 3d": 79, "F 2p": 14, "Co 3d": 1, "the rest": 6}, "shares_of_the_highest_filled_state_percent": {"Cu 3d": 68, "F 2p": 28, "Co 3d": 3, "the rest": 1}, "shares_of_the_lowest_empty_state_percent": {"Cu 3d": 82, "F 2p": 8, "Co 3d": 1, "the rest": 8}, "other_spins_edge_below_the_valence_band_top_eV": 0.36, "other_spins_edge_above_the_conduction_band_bottom_eV": 2.56, "top_and_bottom_have_opposite_spins": false}, "ground_state": {"method": "r²SCAN+U", "program": "our DFT code", "energy_above_hull_meV_per_atom": 19, "magnetic_order": "ferrimagnetic"}, "notes_on_the_results": {"notes": ["The remaining notes are on the crystal's structure and ground state.", "The electrons with a U may settle in several states, and this is the lowest that a search found in this cell.", "The crystal has moments on Cu, which has no U, and in our tests on such compounds the gap in r²SCAN+U was typically a third of HSE06's."]}, "run_times": {"this_property": ["Our DFT code, r²SCAN+U single point with density of states (6 atoms, 441 k-points, 2,448-point k-mesh for the density of states, spin-polarised): 35 s on 16 vCPUs (Intel Xeon)."]}}